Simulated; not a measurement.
{"formula": "TaNbW14", "space_group": "Cmmm", "property": "orbital make-up of the electronic states", "method": {"name": "r²SCAN, with Löwdin's projections of the states", "program": "our DFT code", "known_error": "In our tests on 61 crystals, our DFT code and VASP agreed within 0.05 eV on a centre and 1 point on a share nine times in ten, but another choice of orbitals often changes a share by 10 to 60% of itself, and typically moves a centre by 0.1 eV, or by 0.3 for an early metal's d and 0.7 for a metal's p."}, "notes": ["Our DFT code projects the states on free atoms' orbitals, made orthogonal by Löwdin's method, and our own script averages over energy, so counts and shares are approximate.", "A shell's centre is the mean energy of the middle 80% of its filled states, over all its element's atoms, and its marks are the means around their 10% and 90% points. Its count includes its share of the bonds, so a formally empty shell has one too.", "Energies are from the Fermi level, and states are counted down to −17 eV. A shell may have gaps between its marks, so its centre is a mean and needn't be a level. Weight in a distant band can pull a mark far out, and the centre too.", "Densities of states are of both spins, and are converged to about 5%, except beside narrow peaks and in dips. Those at the Fermi level are averaged over about 0.1 eV, so beside a steep edge they take in its tail.", "The rest of the states lies in shells that aren't named, such as most elements' outer s, or in no orbital, as between the atoms. Most metals' empty p shells aren't projected on, so their neighbours' counts and shares take in part of that weight.", "These states are calculated without spin–orbit coupling, which would split Ta 5d and W 5d."], "structure": {"cell": {"a": 6.362, "b": 9.002, "c": 9.006}, "sites": [["Ta", "2a", 0, 0, 0], ["Nb", "2b", 0.5, 0, 0], ["W", "2c", 0.5, 0, 0.5], ["W", "2d", 0, 0, 0.5], ["W", "4e", 0.25, 0.25, 0], ["W", "4f", 0.25, 0.25, 0.5], ["W", "8n", 0, 0.2496, 0.2514], ["W", "8o", 0.2502, 0, 0.2542]], "relaxed_in": "r²SCAN", "starting_structure": "a calculated one from the Alexandria database"}, "values": {"filled_shells": {"Ta 5d": {"electrons_per_atom": 4.0, "centre_eV": -2.68, "lower_mark_eV": -5.0, "upper_mark_eV": -1.0}, "Nb 4d": {"electrons_per_atom": 4.3, "centre_eV": -2.69, "lower_mark_eV": -5.0, "upper_mark_eV": -1.0}, "W 5d": {"electrons_per_atom": 4.9, "centre_eV": -3.0, "lower_mark_eV": -5.2, "upper_mark_eV": -1.2}}, "states_at_the_fermi_level_per_eV_per_atom": 0.35, "mean_states_per_eV_per_atom_in_ranges_from_the_fermi_level": {"−1.5 to 0 eV": 0.61, "−0.3 to 0 eV": 0.35, "0 to 0.3 eV": 0.39, "0 to 1.5 eV": 0.57}, "shares_at_the_fermi_level_percent": {"W 5d": 72, "Nb 4d": 5, "Ta 5d": 4, "the rest": 20}, "states_at_the_fermi_level_per_eV_per_atom_of_its_element": {"Ta 5d": 0.24, "Nb 4d": 0.26, "W 5d": 0.29}}, "ground_state": {"method": "r²SCAN", "program": "our DFT code", "energy_above_hull_meV_per_atom": 3, "magnetic_order": "none"}, "notes_on_the_results": {"notes": ["Within 1.5 eV of the Fermi level the density of states, per eV and atom and averaged over about 0.1 eV, is highest (1.30) at the lower end of that range. Within 1.5 eV of the Fermi level it is lowest (0.31) at −0.30 eV."]}, "run_times": {"this_property": ["Our DFT code, r²SCAN single point with density of states (16 atoms, 196 k-points, 1,352-point k-mesh for the density of states): 51 s on 16 vCPUs (AMD EPYC)."]}}